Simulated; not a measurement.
{"formula": "KNaGa2Br8", "space_group": "R-3", "property": "effective masses", "method": {"name": "r²SCAN+rVV10 without spin–orbit coupling or phonons, as the bare bands' conductivity masses, averaged over each edge's carriers at 300 K", "program": "The DFT code and BoltzTraP2 26.3.1", "known_error": "We have no test on bands as narrow as its holes', whose masses depend strongly on the functional, and whose real carriers often hop as small polarons, while in our tests the electrons' masses of 12 semiconductors were 8% off HSE06's."}, "notes": ["A carrier's mass is the harmonic mean over directions.", "The distance to the next band is the least at one k-point, among the states within 0.1 eV of the edge.", "Spin–orbit coupling splits a degenerate valence top, and can make the holes' density-of-states mass lighter.", "The remaining notes are on the crystal's structure and ground state.", "The gap of a halide in r²SCAN+rVV10 is typically 25 to 35% too narrow, by our tests."], "structure": {"cell": {"a": 6.733, "c": 28.533}, "sites": [["K", "3a", 0, 0, 0], ["Na", "3b", 0, 0, 0.5], ["Ga", "6c", 0, 0, 0.2527], ["Br", "6c", 0, 0, 0.3342], ["Br", "18f", 0.0103, 0.3615, 0.5605]], "relaxed_in": "r²SCAN+rVV10", "starting_structure": "a calculated one from the Alexandria database"}, "values": {"electron_mass_mₑ": 0.48, "electron_masses_by_direction_mₑ": {"in the ab plane": 0.43, "along c": 0.64}, "electron_density_of_states_mass_mₑ": 0.47, "effective_density_of_conduction_states_at_300_K_per_cm3": 8.1e+18, "conduction_bottom_at": "Γ", "distance_to_the_next_conduction_band_eV": 0.53, "hole_mass_mₑ": 8.1, "hole_masses_by_direction_mₑ": {"in the ab plane": 7.9, "along c": 8.6}, "hole_density_of_states_mass_mₑ": 16, "effective_density_of_valence_states_at_300_K_per_cm3": 1.5e+21, "valence_top_at": "Γ", "distance_to_the_next_valence_band_eV": 0.0}, "ground_state": {"method": "r²SCAN+rVV10", "program": "dft", "energy_above_hull_meV_per_atom": 7, "magnetic_order": "none"}, "notes_on_the_results": {"notes": ["Two bands meet at the valence top, to within 5 meV."]}, "run_times": {"this_property": ["r²SCAN+rVV10 single point with band energies, 5 runs (12 atoms, 32 k-points): from 7 s (bands at 35 k-points) to 19 s (bands at 320 k-points) on 16 vCPUs, summing to 61 s.", "BoltzTraP2, band interpolation and Boltzmann transport (12 atoms, 9 bands, 525 irreducible k-points): 5 s on 4 vCPUs (AMD EPYC).", "Together these used 17 vCPU-minutes."]}}